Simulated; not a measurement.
{"formula": "C", "space_group": "Fd-3m", "property": "point defect", "of": {"defect": "Pd on C's site"}, "method": {"name": "HSE06 supercell at one k-point, with the atoms relaxed from where r²SCAN left them after a search in PBEsol, and corrected for its size, with r²SCAN's changes of energy in a larger supercell of 280 atoms", "program": "VASP 6.6.1, with our DFT code for the band gap and the permittivities, and pydefect 0.10.1 for the correction", "known_error": "Twelve levels of V to Ni in five semiconductors, none an oxide or halide, lay 0.2 eV too near the valence band on average and up to 0.75; those tests had no larger supercell, no relaxation in the hybrid and no 4d or 5d guest. This method failed a later check on impurities of many sorts, though it would have passed without the cases in Ge. It missed 11 of 52 measured levels, and we allowed at most a fifth. With each missed one put at a band edge, it was off by 17% of the gap on average, and a guess of mid-gap by 24%. That leaves out 54 more, which it hadn't settled or hadn't been run for. Of the 33 in hosts other than Ge it missed 2, and was off by 9%, against that guess's 24%."}, "notes": ["Where Pd has a partly filled d or f shell, its levels are less sure, since its starting structures and spins come from semilocal functionals, and a hybrid too can misplace such a shell.", "Each charge's spin was chosen at a k-point that splits degenerate levels, and in PBEsol unless another came close there, so a higher one may be the true one. Only the nearest neighbours are listed, so longer bonds may be left out.", "The remaining notes are on the crystal's structure and ground state.", "A real form can lie above another if it is made at high pressure or temperature. DFT can also misrank two forms, as r²SCAN puts rutile above anatase, and hcp Co above bcc.", "The gap in r²SCAN is typically 20 to 30% too narrow, by our tests."], "caution": "Some of these results are doubtful; see the notes after them.", "values": {"host_band_gap_eV": 5.3, "stable_charges": [2, 1, 0, -1, -2], "transition_levels": [{"charges": "+2/+1", "above_valence_band_eV": 1.03, "below_conduction_band_eV": 4.27}, {"charges": "+1/0", "above_valence_band_eV": 2.3, "below_conduction_band_eV": 3.01}, {"charges": "0/-1", "above_valence_band_eV": 3.68, "below_conduction_band_eV": 1.63}, {"charges": "-1/-2", "above_valence_band_eV": 4.94, "below_conduction_band_eV": 0.36}], "capture_of_a_carrier": {"charge_before": 1, "captures": "electron", "zero_phonon_line_eV": 3.01, "relaxation_energy_eV": 0.29, "mean_phonon_energy_meV": 82, "huang_rhys_factor": 3.6, "classical_barrier_to_nonradiative_capture_eV": 6.23, "emission_peak_if_radiative_eV": 2.71, "emission_width_at_300_K_eV": 0.38}}, "structure": {"origin_choice": 2, "cell": {"a": 3.56}, "sites": [["C", "8a", 0.125, 0.125, 0.125]], "relaxed_in": "r²SCAN", "starting_structure": "a measured one from the Crystallography Open Database"}, "ground_state": {"method": "r²SCAN", "program": "our DFT code", "energy_above_hull_meV_per_atom": 113, "magnetic_order": "none"}, "notes_on_the_results": {"notes": ["Charges from +2 to −4 were calculated, in a supercell of 128 atoms whose images lie 10.1 Å apart. There, at one mean-value k-point, away from Γ, VASP relaxed 23 defect structures with PBEsol, and then, with r²SCAN, the best at each charge that the defect held. A relaxation stops, often at its first step in the second functional, once it is predicted to gain under 4 meV more in the first or 8 meV in the second, and that gain is counted. One that runs out of steps may have up to 50 meV left. The size correction (after Kumagai and Oba) uses a static permittivity of 5.8.", "VASP then relaxed the perfect cell and seven of the defect's structures in HSE06, on the same lattice. The perfect cell's atoms hardly moved. The valence-band top is the perfect cell's highest level, moved by r²SCAN's step from its k-point to the true top, and the gap of 5.3 eV is HSE06's by our DFT code.", "With r²SCAN, VASP also relaxed the states that are stable or nearly so in a larger supercell, of 280 atoms whose images lie 12.8 Å apart, and corrected them likewise. That changed their energies by −0.22 eV at +2, −0.07 eV at +1, +0.04 eV at 0, −0.23 eV at −1 and −0.44 eV at −2. HSE06 wasn't run in that cell, and its energies at those charges are given the same changes. A still larger cell might move a level by up to as much again, either way.", "As the Fermi level rises through the gap, the defect's charge goes from +2 to +1, then 0, then −1, then −2. (+2/+1) lies 1.03 eV above the valence-band top and 4.27 eV below the conduction-band bottom. (+1/0) lies 2.30 eV above the valence-band top and 3.01 eV below the conduction-band bottom. (0/−1) lies 3.68 eV above the valence-band top and 1.63 eV below the conduction-band bottom. (−1/−2) lies 4.94 eV above the valence-band top and 0.36 eV below the conduction-band bottom.", "Counting from the valence-band top, the study from r²SCAN's energies, in the same gap, has (+2/+1) at 1.19 eV; (+1/0) at 2.47 eV; (0/−1) at 3.76 eV; (−1/−2) at 4.97 eV.", "At a charge of −2, with two unpaired electrons and 43% of the atoms' spin on one Pd, it has 4 C at 1.86 to 1.89 Å, where C had 4 C at 1.54 Å. At a charge of −1, with one unpaired electron and 73% of the atoms' spin on one Pd and two C, it has 4 C at 1.81 to 1.90 Å, where C had 4 C at 1.54 Å. At a charge of 0, it has 4 C at 1.81 to 1.87 Å, where C had 4 C at 1.54 Å. At a charge of +1, with one unpaired electron and 72% of the atoms' spin on one Pd and two C, it has 4 C at 1.84 Å, where C had 4 C at 1.54 Å. At a charge of +2, it has 4 C at 1.84 Å, where C had 4 C at 1.54 Å.", "The defect's own relaxation in HSE06 gained 0.00 eV at +2, 0.01 eV at +1, 0.01 eV at 0, 0.01 eV at −1, 0.01 eV at −2, 0.00 eV at −3 and 0.02 eV at −4.", "At a charge of +1 the defect can capture an electron from the conduction-band bottom, which frees 3.01 eV. The atoms then move, by 1.6 amu^½ Å in mass-weighted distance, and give 0.29 eV to phonons, so the emission peaks at 2.71 eV. By the forces that set off that motion, the phonons' mean energy is 82 meV, and so the Huang–Rhys factor is 3.6. That makes the band 0.37 eV wide at half its height in the cold, and 0.38 eV at 300 K. The two states' parabolas cross 6.2 eV up, which is the classical barrier to capture without light. Any error in HSE06's gap passes into these energies. Stiff modes rule the phonons' mean energy, so the Huang–Rhys factor is a lower bound. This isn't the light of a transition within Pd's own d or f shells, which wasn't calculated. In our one test, HSE06 put the emission of C in GaN 0.6 eV too low.", "In r²SCAN another spin lay about as low at a charge of 0. The hybrid may not have been run with that spin, so such a charge may be more stable than it seems here.", "HSE06 often makes so wide a gap too narrow, by a few tenths of an eV or, in the widest, by over 2 eV, so levels may lie further from one edge or both than is given, and one just inside the true gap may be missed.", "The functionals r²SCAN, HSE06 and DD-RSH-CAM agree that this defect can turn positive (a donor level) or negative (an acceptor level), and that it is stable at a charge of +2, +1, 0, −1 and −2. A level counts here however deep it is, and needn't dope the crystal. Of the levels that can be compared, (+1/0) differs most: r²SCAN, HSE06 and DD-RSH-CAM put it 47%, 43% and 45% of the way up their gaps, and differ by 4% of the gap. These results aren't independent: each hybrid starts from r²SCAN's structures and spins and tries no other charge, and r²SCAN takes HSE06's band edges.", "Across a series of dopants on C's site in this crystal, r²SCAN, HSE06 and DD-RSH-CAM agree on the trend of the levels that all three give as values. Among 16 dopants, 226 pairs of those levels have the same charges and lie at least 5% of the gap apart in some functional, and all three put 226 of these pairs in the same order. That leaves out any level that one of them doesn't settle, on which they may agree less. On whether a dopant can turn positive, negative, both or neither anywhere in the gap, they agree for 14 of the 15 whose stable charges all three give.", "The remaining notes are on the crystal's structure and ground state.", "Another structure of this formula, a measured one (COD 1200018) in space group R-3m, whose strongest bonds, judged by their lengths, form layers, lies 113 meV per atom below the crystal."]}, "run_times": {"this_property": ["Our DFT code, r²SCAN single point (2 atoms, 9×9×9 k-mesh): 3 s on 4 vCPUs (AMD EPYC).", "Our DFT code, HSE06 single point with band energies (2 atoms, 432 k-points, bands at 2 k-points): 3 s on 16 vCPUs (Intel Xeon).", "Our DFT code, r²SCAN single point with band energies (2 atoms, 12×12×12 k-mesh, bands at 4 k-points): 2 s on 4 vCPUs (AMD EPYC).", "Our DFT code, r²SCAN DFPT Γ-point phonons, permittivity and Born charges with their ground state (2 atoms, 9×9×9 k-mesh, further k-points of its own for the field's response): 4 s on 4 vCPUs (AMD EPYC).", "pydefect, finite-size charge corrections, 35 runs: 2 to 4 s each on 4 vCPUs (AMD EPYC), summing to 77 s.", "Its runs, timed or not, include those on the perfect crystal, and the semilocal search for the defect's structures."]}}